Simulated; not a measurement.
{"formula": "BaMg2Zn", "space_group": "R3m", "property": "electric field gradients and quadrupole couplings", "method": {"name": "r²SCAN", "program": "dft", "known_error": "These runs use the DFT code's usual PAW data, as the ground state did."}, "notes": ["The gradients are for atoms at rest. Vzz is the tensor's principal value of largest size. A coupling is the size of eQVzz/h, for the isotope's tabulated quadrupole moment Q (Stone, IAEA, INDC(NDS)-0833, 2021). A site's number counts its element's sites in the structure's order.", "The gradients are those of the magnetic state, whose order, uneven filling of the orbitals or slight distortion can give a site a gradient or an asymmetry that the structure's symmetry forbids. Where it makes a site's atoms differ, the largest is given. An NQR line leaves out the hyperfine field of that order, which would split it."], "caution": "Some of these results are doubtful; see the notes after them.", "structure": {"cell": {"a": 4.832, "c": 18.59}, "sites": [["Ba", "3a", 0, 0, 0], ["Mg", "3a", 0, 0, 0.1943], ["Mg", "3a", 0, 0, 0.4791], ["Zn", "3a", 0, 0, 0.8094]], "relaxed_in": "r²SCAN", "starting_structure": "a calculated one from the Alexandria database"}, "values": {"sites": {"Ba": {"Vzz_1e21_V_per_m2": -7.83, "asymmetry": 0.0, "isotope": "137Ba", "quadrupole_coupling_size_MHz": 44.7, "highest_NQR_line_MHz": 22.3}, "Mg1": {"Vzz_1e21_V_per_m2": 1.57, "asymmetry": 0.0, "isotope": "25Mg", "quadrupole_coupling_size_MHz": 7.58, "highest_NQR_line_MHz": 2.27}, "Mg2": {"Vzz_1e21_V_per_m2": 1.68, "asymmetry": 0.0, "isotope": "25Mg", "quadrupole_coupling_size_MHz": 8.06, "highest_NQR_line_MHz": 2.42}, "Zn": {"Vzz_1e21_V_per_m2": 4.54, "asymmetry": 0.0, "Vzz_axis": "along c", "isotope": "67Zn", "quadrupole_coupling_size_MHz": 13.4, "highest_NQR_line_MHz": 4.02}}}, "ground_state": {"method": "r²SCAN", "program": "dft", "energy_above_hull_meV_per_atom": 64, "magnetic_order": "ferromagnetic", "kind_of_order_is_decided_in_this_method": false}, "notes_on_the_results": {"notes": ["At Ba, Mg1 and Mg2, a coarser mesh of k-points may change the gradient by up to a quarter, or by 0.04 × 10²¹ V/m² where it is small.", "The remaining notes are on the crystal's structure and ground state.", "Another structure of this formula, one from OQMD in space group Cmcm, lies 59 meV per atom below the crystal.", "The magnetic order is undecided, since no order with opposed spins was tried. DFT often gives a metal weak moments that the real one lacks, so this one's may not be real."]}, "run_times": {"this_property": ["r²SCAN single point with electric field gradients (4 atoms, 8,640 k-points, spin-polarised): 4.6 min on 16 vCPUs (Intel Xeon).", "r²SCAN single point with electric field gradients on a coarser k-mesh as a check (4 atoms, 4,000 k-points, spin-polarised): 4.7 min on 4 vCPUs (Intel Xeon).", "Together these used 92 vCPU-minutes."]}}